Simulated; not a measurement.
{"what": "the O 1s and Si 2p XPS lines at a defect", "defect": "interstitial O", "place": "7.9 Å into the Si from interface 1, Si(110) under SiO₂", "stack": "SiO₂ on Si(110)", "series": ["XPS lines: interstitial O in a stack of SiO₂ on Si(110), by its depth at interface 1, Si(110) under SiO₂"], "model": "The clean cell has 231 atoms and is 10.9 × 11.5 Å in the plane. It repeats 19 Å of Si and 12 Å of amorphous SiO₂, with no vacuum. In the plane the Si has r²SCAN's lattice constant (a = 5.444 Å). The film is one small, fully bonded network of about 2.3 g/cm³, which stands in for the glass. The channel's atoms with one, two and three bonds to O number 10, 1 and 0 at interface 1, and 10, 0 and 0 at interface 2. The cell is one of 48 networks that were annealed by switching bonds under a model of springs, with six H atoms on chosen sorts of site. The learned potential PET-MAD relaxed the lowest, and r²SCAN chose among eight for a low energy, a clean gap, a small field in the channel and a usual density. The cell was aged until 47 anneals and pushes with PET-MAD proposed nothing that r²SCAN put 0.01 eV lower. r²SCAN then relaxed its atoms and its period. A real interface has many local structures, and this is only one.", "method": "XPS binding energies by ΔSCF in VASP 6.6.1, with plane waves to 420 eV and PAW potentials, in the screened hybrid HSE06, the meta-GGA r²SCAN and the GGA PBEsol, each self-consistent. A binding energy is the total energy with one core electron taken from one atom, less the ground state's, with the atoms held. The valence electrons relax about the hole. The hole is spherical and has no spin, and the other core electrons are frozen, so there are no multiplets, spin–orbit splittings, satellites or widths. The structures were relaxed beforehand in our DFT code's HSE06. The runs have the one k-point (¼, ¼, ¼). The electron leaves the cell, and the hole's periodic images are removed by this study's own solution of Komsa and Pasquarello's model, with the layers' calculated optical permittivities. That leaves a lone hole at its nearest interface, with the thick layer on each side going on for ever, and with any layer of under 8.5 Å between them as it is. No layer has free carriers. The defect has the lowest form that a search found near its site, from starts that were built by rule or proposed by learned potentials. It's named as it was built, and its bonds show what it became. Only a few of the added and near atoms have a hole. Most near ones were picked for a bond to an added atom or for the largest change of their potential in our DFT code, so they aren't typical. Each charge has the spin that a search for lower electronic states found in our DFT code, and keeps it with the hole. Of the charges that stayed at the defect, those given are up to three that HSE06 has lowest as the Fermi level crosses the gap of Si, with the one at its top, and the neutral one of a bare O vacancy. None under −4 was tried, and those over +4 only for some impurities and added protons. The defect's own images are removed by that model too, with static permittivities, and its cell is lined up with the clean stack at the far atoms. The PAW files are H, O and Si_GW. VASP's warning from BRMIX comes once, as a charged cell's run starts from neutral atoms' densities, and is harmless there. Where mixing didn't settle, a run went on by direct minimisation, and any error from FEXCP is that first try's.", "known_errors": "Against measurements, this study's HSE06 values (r²SCAN's at metals) were off on average by 0.32 eV (28.4%) in 55 shifts of atoms at interfaces or defects (with the right sign in 50 of the 51 of 0.3 eV or more), 0.33 eV (12.1%) in 16 shifts between layers (with the right sign in 16 of the 16 of 0.3 eV or more) and 0.42 eV (42% of a typical shift of 1 eV) in 38 lines counted from another element's or from a metal's Fermi level. Our marks are 25% with nine right signs in ten for each of the first two groups, and 0.5 eV for the third. By those, the first misses. Without GeO₂'s values, whose miss led us to change Ge's PAW file, the first group was 0.29 eV (26.6%) off, and the first misses. 49 more measured values have no calculated one. A measured peak's assignment to a bonding is itself often inferred, and some were measured on another shell, as Ga's and Ge's 3d. Of the shifts in the first two groups, O's 12 were 0.50 eV (32.1%) off; Si's 36 were 0.20 eV (10.8%) off. As a test of the frozen core, HSE06's shifts between gas molecules were set against all-electron ΔSCF in PySCF: O 1s was, on average over 15 shifts, 0.02 eV (1%) off; Si 2p was, on average over 5 shifts, 0.26 eV (12%) too large. In r²SCAN, a cell of twice the area moved six shifts in three clean stacks by up to 0.04 eV (4% of a shift of 1 eV), and a 4 × 4 mesh of k-points by up to 0.01. A shift between two layers includes this model's interface dipole. Its error can only be judged from the band offsets, which have the functional's own error too. In our DFT code's HSE06 its barrier for holes from Si into amorphous SiO₂, as a mean over its interfaces, is 0.91 eV (20%) under the median of 4 laboratories' measurements. Over this study's defects the size checks average 0.02, 0.03 and 0.07 eV at charges 0, ±1 and ±2 (about 9, 3 and 6% of the initial-state changes), though far-reaching forms have none. At ±3 and ±4, where few have one, the correction for the defect's images averages 0.4 eV (25%). No higher charge has one, so those are the least sure. ", "conventions": "A shift is positive where the binding energy is higher, and counts from a layer's mean line in the clean stack: O 1s from that of the amorphous SiO₂ and Si 2p from that of the Si. A mean line is that of the layer's regular inner atoms, with their mean initial state and the mean screening of up to three of them. A shift's initial-state part is that of the core's Kohn–Sham level in the ground state, and its final-state part is the rest, which comes from how the hole is screened. Each binding energy is calculated as a difference from the same line in a gas, and put on an absolute scale by the measured O 1s at 539.9 eV in H₂O (as given in Huang, J. Chem. Theory Comput., 20, 7990, 2024) and Si 2p at 107.3 eV in SiH₄ (as given in Ozaki, arXiv:1607.05544, 2016). A shift uses no measured value. The valence edge of Si is its bulk's, at the layer's middle in the clean stack, in each functional's own bands, and a crystal's includes spin–orbit coupling. Its distance from this cell's last filled level is our DFT code's, with r²SCAN's for PBEsol. A measurement from the Fermi level is higher by that level's height over the edge. An IAO charge is an atom's charge in our DFT code's intrinsic atomic orbitals, in HSE06, without the hole. Atoms keep their numbers in the clean stack. A depth counts from the plane that divides two layers, which an interface's own atoms can lie on either side of. Both interfaces are Si(110) under SiO₂. Added atoms follow the last. A change is an atom's binding energy with the defect, less its own in the clean stack. Places in Å count from the defect's centre, with z across the layers. A size check is what a cell of twice the area, relaxed again, would add to a line's initial-state part, going by the potential at that atom in our DFT code's HSE06. The values don't include it.", "mean_lines_of_the_clean_stack": [{"line": "Si 2p", "layer": "Si", "inner_atoms": 72, "of_which_a_hole_counts_in_the_mean": 1, "shift_eV": "the zero", "Si 2p binding energy from the valence edge of Si, eV": {"HSE06": 99.14, "r²SCAN": 99.28, "PBEsol": 99.59}, "standard_deviation_of_their_initial_state_shifts_in_PBEsol_eV": 0.04, "slope_of_the_layer's_initial_state_shifts_along_z_in_PBEsol_eV_per_nm": 0.02, "part of the line that is screening by the other layers, in the continuum model, eV": 0.02}, {"line": "Si 2p", "layer": "amorphous SiO₂", "inner_atoms": 17, "of_which_a_hole_counts_in_the_mean": 3, "shift_eV": {"HSE06": 3.9, "r²SCAN": 4.02, "PBEsol": 3.65}, "Si 2p binding energy from the valence edge of Si, eV": {"HSE06": 103.04, "r²SCAN": 103.3, "PBEsol": 103.24}, "standard_deviation_of_their_initial_state_shifts_in_PBEsol_eV": 0.13, "slope_of_the_layer's_initial_state_shifts_along_z_in_PBEsol_eV_per_nm": 0.04, "part of the line that is screening by the other layers, in the continuum model, eV": -0.26}, {"line": "O 1s", "layer": "amorphous SiO₂", "inner_atoms": 34, "of_which_a_hole_counts_in_the_mean": 3, "shift_eV": "the zero", "O 1s binding energy from the valence edge of Si, eV": {"HSE06": 532.06, "r²SCAN": 532.38, "PBEsol": 532.55}, "standard_deviation_of_their_initial_state_shifts_in_PBEsol_eV": 0.11, "slope_of_the_layer's_initial_state_shifts_along_z_in_PBEsol_eV_per_nm": 0.04, "part of the line that is screening by the other layers, in the continuum model, eV": -0.22}], "the_same_atoms_in_the_clean_stack": [{"atom": "Si64", "place": "8.6 Å into the Si from interface 1", "bonds_angstrom": {"Si80": 2.356, "Si53": 2.356, "Si61": 2.358, "Si71": 2.359}, "iao_charge": 0.0, "Si 2p shift, eV": {"HSE06": 0.01, "r²SCAN": 0.01, "PBEsol": 0.01}, "parts_of_PBEsol's_shift_eV": {"initial_state": 0.01, "final_state": 0.0}}, {"atom": "Si80", "place": "6.7 Å into the Si from interface 1", "bonds_angstrom": {"Si89": 2.346, "Si64": 2.356, "Si82": 2.358, "Si74": 2.359}, "iao_charge": 0.0, "Si 2p shift, eV": {"HSE06": 0.02, "r²SCAN": 0.02, "PBEsol": 0.02}, "parts_of_PBEsol's_shift_eV": {"initial_state": 0.01, "final_state": 0.01}}], "with_the_defect": [{"charge": "0", "net_spin_moment_mu_B": 0, "Fermi levels at which our DFT code's HSE06 has it lowest of the charges that stayed at the defect, in eV over the valence edge of Si where that layer comes nearest, in a gap of 1.13 eV": [0.0, 1.13], "place": "7.9 Å into the Si from interface 1", "new_bonds_angstrom": {"Si64–O232": 1.62, "Si80–O232": 1.61}, "broken_bonds_angstrom": {"Si64–Si80": 3.18}, "atoms_with_a_hole": [{"atom": "O232", "which": "added", "place": "7.9 Å into the Si from interface 1", "bonds_angstrom": {"Si80": 1.615, "Si64": 1.616}, "bond_angles_degrees": [160], "iao_charge": -0.92, "O 1s shift, eV": {"HSE06": -1.7, "r²SCAN": -1.69, "PBEsol": -1.63}, "parts_of_PBEsol's_shift_eV": {"initial_state": -0.07, "final_state": -1.56}, "size_check_eV": 0.0}, {"atom": "Si64", "which": "bonded to the added O", "place": "9.0 Å into the Si from interface 1", "bonds_angstrom": {"O232": 1.616, "Si53": 2.33, "Si61": 2.339, "Si71": 2.34}, "iao_charge": 0.57, "Si 2p shift, eV": {"HSE06": 0.58, "r²SCAN": 0.61, "PBEsol": 0.53}, "parts_of_PBEsol's_shift_eV": {"initial_state": 0.24, "final_state": 0.29}, "change_eV": {"HSE06": 0.57, "r²SCAN": 0.6, "PBEsol": 0.52}, "parts_of_PBEsol's_change_eV": {"initial_state": 0.23, "final_state": 0.29}, "size_check_eV": 0.0}, {"atom": "Si80", "which": "bonded to the added O", "place": "6.4 Å into the Si from interface 1", "bonds_angstrom": {"O232": 1.615, "Si89": 2.326, "Si82": 2.332, "Si74": 2.334}, "iao_charge": 0.57, "Si 2p shift, eV": {"HSE06": 0.59, "r²SCAN": 0.61, "PBEsol": 0.53}, "parts_of_PBEsol's_shift_eV": {"initial_state": 0.22, "final_state": 0.31}, "change_eV": {"HSE06": 0.57, "r²SCAN": 0.59, "PBEsol": 0.51}, "parts_of_PBEsol's_change_eV": {"initial_state": 0.21, "final_state": 0.3}, "size_check_eV": 0.0}], "near_atoms_angstrom": {"O232": [0.0, 0.0, 0.0], "Si80": [-0.69, -0.01, 1.46], "Si64": [1.15, 0.0, -1.13], "Si53": [-0.37, 0.0, -2.9], "Si82": [-1.9, 1.98, 1.3], "Si74": [-1.89, -2.0, 1.29], "Si61": [2.39, -1.97, -0.83], "Si71": [2.38, 1.97, -0.86], "Si89": [0.93, -0.01, 3.13], "Si50": [-1.74, 1.91, -2.65], "Si54": [-1.75, -1.91, -2.66], "Si72": [-3.12, 1.91, -0.72], "Si63": [-3.12, -1.91, -0.72], "Si70": [0.94, -3.84, -0.75], "Si69": [0.94, 3.84, -0.79], "Si81": [-0.43, 3.84, 1.15], "Si84": [-0.42, -3.84, 1.18]}, "PBEsol's initial-state changes of the near atoms' lines, with no hole, eV": {"Si80 2p": 0.21, "Si64 2p": 0.23, "Si53 2p": -0.17, "Si82 2p": -0.18, "Si74 2p": -0.16, "Si61 2p": -0.14, "Si71 2p": -0.14, "Si89 2p": -0.12, "Si50 2p": 0.06, "Si54 2p": 0.06, "Si72 2p": 0.06, "Si63 2p": 0.06, "Si70 2p": 0.06, "Si69 2p": 0.05, "Si81 2p": 0.05, "Si84 2p": 0.05}}], "agreement_of_the_functionals_on_the_changes": {"margin": 0.1, "all methods": {"on_each_atom's_sign": {"agree": 2, "disagree": 0}, "on_each_pair's_order": {"agree": 0, "disagree": 0, "too_close_to_tell": 1}}, "r²SCAN against HSE06": {"on_each_atom's_sign": {"agree": 2, "disagree": 0}, "on_each_pair's_order": {"agree": 0, "disagree": 0, "too_close_to_tell": 1}, "mean_difference": 0.025, "mean_absolute_difference_as_percent_of_the_mean_size": 4.4, "mean_absolute_difference_in_changes_between_atoms_as_percent_of_their_mean_size": null}, "PBEsol against HSE06": {"on_each_atom's_sign": {"agree": 2, "disagree": 0}, "on_each_pair's_order": {"agree": 0, "disagree": 0, "too_close_to_tell": 1}, "mean_difference": -0.055, "mean_absolute_difference_as_percent_of_the_mean_size": 9.6, "mean_absolute_difference_in_changes_between_atoms_as_percent_of_their_mean_size": null}}, "median minutes for one hole on 32 CPUs, with each functional starting from the last one's orbitals": {"PBEsol": 3.3, "r²SCAN": 4.2, "HSE06": 13.7}, "run_times": ["single points of the ground state in VASP, in PBEsol, then r²SCAN, then HSE06, 2 runs (231 to 232 atoms): 1,416 to 1,434 s each on 32 vCPUs (AMD EPYC).", "single points with a core hole in VASP, in PBEsol, then r²SCAN, then HSE06, 12 runs (231 to 232 atoms): 803 to 1,820 s each on 32 vCPUs (AMD EPYC, Intel Xeon)."]}